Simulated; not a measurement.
{"formula": "NiVO3", "space_group": "P-1", "property": "surface energy and band edges", "of": {"face": "(1 0 -1)", "termination": "O, with 2 O at 0.76 Å beneath it as cut"}, "method": {"name": "r²SCAN+U (U = 2.4 eV on Ni and 1 eV on V) on a slab", "program": "dft", "known_error": "Magnets with a gap are untested, and on ten faces of other crystals ionisation energies were on average 0.8 eV too low in r²SCAN and 0.4 eV off in HSE06, and up to 1.7 and 1.1 too low. No slab in those tests had a U."}, "notes": ["The slab was started in the crystal's magnetic order, and no other was tried at the face.", "The band edges are the crystal's own, and leave out the face's states in the gap.", "The moments are sizes, for each element's outermost atoms, however deep those lie. Each is within a sphere whose radius is about 0.4 of its atom's shortest bond, so a change in that bond at the face changes the value by that alone.", "The cut parts a slightly buckled plane of atoms, and a face that ends in the whole plane can have very different values.", "The cut breaks 16.7 Ni–O (2.01 to 2.14 Å) and 5.6 V–O (2.15 Å) bonds per nm², for the two new faces together.", "The slab is bare and stoichiometric. A learned potential (PET-OMat) chose its cut and starting positions, from which r²SCAN+U relaxed it, with its middle held. A reconstruction may have been missed.", "The remaining notes are on the crystal's structure and ground state.", "In our tests on oxides, the gap in r²SCAN with a U missed measured ones by 0.5 eV on average, and was about as often too wide as too narrow.", "r²SCAN+U can choose the wrong magnetic order, or give one to a crystal that really has none."], "caution": "Some of these results are doubtful; see the notes after them.", "structure": {"cell": {"a": 4.896, "b": 4.982, "c": 5.366, "alpha": 62.64, "beta": 64.54, "gamma": 61.33}, "sites": [["Ni", "2i", 0.1519, 0.148, 0.0522], ["V", "2i", 0.3571, 0.3385, 0.4433], ["O", "2i", 0.0723, 0.4438, 0.2618], ["O", "2i", 0.265, 0.9367, 0.7364], ["O", "2i", 0.4596, 0.7284, 0.2599]], "relaxed_in": "r²SCAN+U (U = 2.4 eV on Ni and 1 eV on V)", "starting_structure": "a calculated one from the Materials Project", "slab": {"atoms": 120, "thickness_A": 16.4, "surface_cell": {"a": 8.68, "b": 8.87, "gamma": 110.8}}}, "values": {"surface_energy_J_per_m2": 0.99, "ionisation_energy_eV": 5.7, "electron_affinity_eV": 4.53, "gap_at_face_eV": 0.93, "filled_surface_states_above_valence_top_eV": 0.23, "tensile_surface_stress_averaged_over_directions_N_per_m": 0.9, "outer_atoms_move_out_from_slab_middle_A": {"O": -0.09}, "moment_within_spheres_of_topmost_atoms_μB": {"V": 0.76, "Ni": 1.61}, "their_moment_within_spheres_in_the_crystal_μB": {"V": 0.76, "Ni": 1.65}}, "ground_state": {"method": "r²SCAN+U", "program": "dft", "energy_above_hull_meV_per_atom": 12, "magnetic_order": "antiferromagnetic"}, "notes_on_the_results": {"notes": ["The gap at the face isn't converged with thickness: a thinner slab's is at most 0.60 eV.", "A calculation of the band edges in HSE06 failed, since the slab's spins changed in one of its runs.", "The surface stress isn't converged with thickness: a thinner slab gives 1.1 N/m.", "In the slab's middle, the orbitals that have a U started from the crystal's own filling. Near its faces they went on from a thinner slab's, which had started from that too. The free atoms were slightly shaken. Some or all of the outer V ions ended in another filling than the crystal's. The outer ions' other fillings weren't searched, and one may lie lower.", "The remaining notes are on the crystal's structure and ground state.", "The crystal's relaxation began in space group P1 with 10 atoms in the primitive cell, and ended within 0.03 Å of the higher symmetry of space group P-1."]}, "run_times": {"this_property": ["The learned potential PET-OMat, first guess at the structure, which DFT may not use (20 atoms): 10 s on 4 vCPUs (AMD EPYC).", "The learned potential PET-OMat, screening and relaxations of candidate slabs, 4 runs: from 65 s (at most 96 atoms, 1 face) to 5.3 min (at most 200 atoms, 6 faces) on 16 vCPUs (AMD EPYC), summing to 11 min.", "r²SCAN+U relaxation in a fixed cell, 10 runs (spin-polarised): from 21 s (20 atoms, 81 k-points, 6 steps) to 26 min (120 atoms, 9 k-points, cell with vacuum, 8 steps) on 16 vCPUs, summing to 48 min.", "r²SCAN+U single point, 13 runs (spin-polarised): from 15 s (20 atoms, 81 k-points) to 3.1 min (120 atoms, 16 k-points, cell with vacuum) on 16 vCPUs, summing to 15 min.", "r²SCAN+U single point with band energies, 4 runs (spin-polarised): from 11 s (20 atoms, 48 k-points, bands at 1 k-point) to 21 min (120 atoms, 16 k-points, bands at 20 k-points, cell with vacuum) on 16 vCPUs, summing to 33 min.", "HSE06 single point with band energies (20 atoms, 48 k-points, bands at 6 k-points, spin-polarised): 37 s on 16 vCPUs (AMD EPYC).", "HSE06 single point, with its SCF unconverged (80 atoms, 4 k-points, spin-polarised, cell with vacuum): 21 min on 32 vCPUs (Intel Xeon).", "HSE06 single point, with its SCF unconverged, 2 runs (60 atoms, 6 k-points, spin-polarised, cell with vacuum): 16 to 28 min each on 16 vCPUs (Intel Xeon).", "HSE06 single point (80 atoms, 4 k-points, spin-polarised, cell with vacuum): 78 min on 32 vCPUs (Intel Xeon).", "HSE06 single point (60 atoms, 6 k-points, spin-polarised, cell with vacuum): 84 min on 16 vCPUs (AMD EPYC).", "HSE06 single point, unfinished (60 atoms, 6 k-points, spin-polarised, cell with vacuum): 10 h on 16 vCPUs (Intel Xeon).", "Together these used 275 vCPU-hours.", "These runs were for 3 cuts of its faces together."]}}